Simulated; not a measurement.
{"formula": "InGa2As3", "space_group": "Cc", "property": "point defect", "of": {"defect": "As vacancy", "site": ["As", "4a", 0.364, 0.4071, 0.1102]}, "method": {"name": "r²SCAN+rVV10 supercell at one k-point, searched from several starting structures in PBEsol, corrected for its size, and set against HSE06's band edges", "program": "VASP 6.6.1, with our DFT code for the band edges and the permittivity, and pydefect 0.10.1 for the correction", "known_error": "Seven anion vacancies' levels were 0.6 eV from measured ones on average; formation energies were 0.5 eV off for Schottky and Frenkel pairs, nearly all in halides, and a like calculation of neutral oxygen vacancies was 0.8 eV off."}, "notes": ["Charges from +3 to −3 were calculated, in a supercell of 48 atoms whose images lie 10.8 Å apart. There, at one mean-value k-point, away from Γ, VASP relaxed 22 defect structures with PBEsol, and then, with r²SCAN+rVV10, the best at each charge that the defect held. A relaxation stops, often at its first step in the second functional, once it is predicted to gain under 4 meV more in the first or 8 meV in the second, and that gain is counted. One that runs out of steps may have up to 50 meV left. The size correction (after Kumagai and Oba) uses a static permittivity of 14.3 to 14.4 by axis. Of three sites it is on the one that is lowest at a charge of +3, by 0.04 and 0.10 eV in PBEsol. Its other charges were started only there, and on another site its levels may differ."], "caution": "Some of these results are doubtful; see the notes after them.", "values": {"host_band_gap_eV": 1.01, "stable_charges": [1, 0, -1], "transition_levels": [{"charges": "+1/0", "above_valence_band_eV": 0.51, "below_conduction_band_eV": 0.5}, {"charges": "0/-1", "above_valence_band_eV": 0.59, "below_conduction_band_eV": 0.42}], "formation_energy_with_fermi_level_at_valence_band_top_eV": {"+3": 2.32, "+1": 1.59, "0": 2.1, "-1": 2.69, "-2": 3.99, "-3": 5.33}, "formation_energy_with_fermi_level_in_mid_gap_eV": 2.09, "growth_for_these_energies": {"favours_the_defect": "most", "chemical_potentials_from_elements_at_0_K_eV": {"As": -0.72}, "in_equilibrium_with": ["the phases into which the crystal would decompose, in its place", "elemental In", "solid InAs from the Materials Project"]}, "opposite_growth": {"chemical_potentials_from_elements_at_0_K_eV": {"As": 0.0}, "in_equilibrium_with": ["the phases into which the crystal would decompose, in its place", "elemental As"], "adds_to_formation_energy_eV": 0.72}, "unpaired_electrons": {"+1": 0, "0": 1, "-1": 0}, "capture_of_a_carrier": {"charge_before": 0, "captures": "hole", "zero_phonon_line_eV": 0.51, "relaxation_energy_eV": 0.4, "mean_phonon_energy_meV": 11, "huang_rhys_factor": 37.0, "classical_barrier_to_nonradiative_capture_eV": 0.01, "emission_peak_if_radiative_eV": null, "emission_width_at_300_K_eV": null}}, "structure": {"cell": {"a": 7.085, "b": 12.295, "c": 7.073, "beta": 109.27}, "sites": [["In", "4a", 0, 0.086, 0], ["Ga", "4a", 0.0003, 0.417, -0.0001], ["Ga", "4a", 0.4992, 0.246, -0.0006], ["As", "4a", 0.364, 0.4071, 0.1102], ["As", "4a", 0.3675, 0.2399, 0.6302], ["As", "4a", 0.3918, 0.0817, 0.1321]], "relaxed_in": "r²SCAN+rVV10", "starting_structure": "a calculated one from the Alexandria database"}, "ground_state": {"method": "r²SCAN+rVV10", "program": "our DFT code", "energy_above_hull_meV_per_atom": 11, "magnetic_order": "none"}, "notes_on_the_results": {"notes": ["Aligned by the mean electrostatic potential, HSE06's valence-band top lies 0.15 eV below r²SCAN+rVV10's, and its conduction-band bottom 0.23 eV above r²SCAN+rVV10's, whose gap is 0.63 eV with the supercell's settings. Unless it is said below, a deep level stays put while those edges move, so its depth changes by that edge's shift.", "At a charge of +1, its 2 nearest Ga (at first 2.44 Å away) move by 0.1 to 0.4 Å outwards, and its 2 nearest In (at first 2.61 Å away) move about 0.5 Å inwards. At a charge of 0, with one unpaired electron and 44% of the atoms' spin on one Ga and one In, its 2 nearest Ga (at first 2.44 Å away) move by up to 0.1 Å outwards and 0.2 Å inwards, and its 2 nearest In (at first 2.61 Å away) move by 0.3 to 0.9 Å inwards. At a charge of −1, its 2 nearest Ga (at first 2.44 Å away) move about 0.5 Å inwards, and its 2 nearest In (at first 2.61 Å away) move about 0.45 Å inwards.", "At a charge of +3 it or the atoms near it can rearrange, but the best such structure that was found misses being stable by 0.73 eV where it comes nearest: its 2 nearest Ga (at first 2.44 Å away) move about 0.5 Å outwards, and its 2 nearest In (at first 2.61 Å away) move about 0.45 Å outwards.", "These energies put the crystal 11 meV per atom above its competing phases of other formulas, which is within the functional's error, so it is taken as level with them, which narrows the chemical potentials' range or fixes them.", "At a charge of 0 the defect can capture a hole from the valence-band top, which frees 0.51 eV. The atoms then move, by 7.9 amu^½ Å in mass-weighted distance, and give 0.40 eV to phonons, so the emission peaks at 0.11 eV. By the forces that set off that motion, the phonons' mean energy is 11 meV, and so the Huang–Rhys factor is 37. That makes the band 0.15 eV wide at half its height in the cold, and 0.34 eV at 300 K. The two states' parabolas cross 0.01 eV up, which is the classical barrier to capture without light. Any error in HSE06's gap passes into these energies. Stiff modes rule the phonons' mean energy, so the Huang–Rhys factor is a lower bound. By these energies so much of what the capture frees goes to phonons that it would hardly give light, so its peak and width are only for information. In our tests in GaN, this method's emission peaks were 0.15 to 0.9 eV too low.", "Not every starting structure settled in the search for a distortion that traps an electron at a charge of +1, so a lower state at a charge of 0 may have been missed.", "The charge 0 is stable by only 0.04 eV, which is within this method's error, so it may not be stable at all.", "The remaining notes are on the crystal's structure and ground state.", "At its size, the gap in r²SCAN+rVV10 is typically 20 to 40% too narrow, by our tests, and can be under half the real one."]}, "run_times": {"this_property": ["Our DFT code, r²SCAN single point, 2 runs (12 atoms): 11 s (36 k-points) and 29 s (135 k-points) on 4 vCPUs (AMD EPYC).", "Our DFT code, r²SCAN single point with band energies (12 atoms, 100 k-points, bands at 150 k-points): 32 s on 16 vCPUs (AMD EPYC).", "Our DFT code, r²SCAN single point with band energies, 2 runs (12 atoms): 19 s (4×4×4 k-mesh, bands at 4 k-points) and 25 s (100 k-points, bands at 5 k-points) on 4 vCPUs (AMD EPYC).", "Our DFT code, HSE06 single point with band energies (12 atoms, 4×4×4 k-mesh, bands at 2 k-points): 3.1 min on 16 vCPUs (AMD EPYC).", "Our DFT code, r²SCAN DFPT Γ-point phonons, permittivity and Born charges with their ground state (12 atoms, 135 k-points, further k-points of its own for the field's response): 3.8 min on 16 vCPUs (AMD EPYC).", "pydefect, finite-size charge corrections, 27 runs: 2 to 3 s each on 4 vCPUs, summing to 57 s.", "Its runs, timed or not, include those on the perfect crystal, and any on an element, but not those behind its hull of competing phases."]}}